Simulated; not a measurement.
{"material": "amorphous Ge₂₆Se₅₂Te₂₂", "nominal_atomic_percent": {"Ge": 26.0, "Se": 52.0, "Te": 22.0}, "how_its_cells_were_made": "A learned potential (a NEP) cooled 6 melts of about 100 atoms (starting temperature 1200 K) at 0.7 K/ps, under 0.3 GPa, and another, PET-MAD, annealed them. VASP, in r²SCAN+rVV10 without spin, then relaxed each glass's atoms and volume at 0 K. The melts were cooled under a load, which was chosen to bring six trial glasses near their measured densities. So fast a quench leaves more disorder than a real glass has, and the composition may really crystallise or unmix.", "cell": "Number 1 of 6. One cell's values scatter about the glass's.", "atoms_in_the_cell": {"Ge": 26, "Se": 52, "Te": 22}, "structure": {"method": "A learned potential's quench, last relaxed in r²SCAN+rVV10 by our DFT code.", "cubic_cell_side_angstrom": 14.986, "positions_angstrom": {"Ge": [[10.67, 14.04, 9.51], [0.09, 3.79, 13.39], [10.52, 13.02, 4.44], [8.5, 6.72, 0.8], [2.24, 8.33, 1.88], [0.37, 3.31, 4.58], [1.94, 6.49, 3.55], [4.12, 13.31, 0.18], [5.01, 0.32, 4.91], [13.03, 0.56, 4.25], [12.21, 11.92, 11.74], [0.93, 3.35, 8.2], [3.85, 10.33, 7.03], [0.95, 9.45, 4.95], [5.53, 7.27, 3.24], [8.08, 4.67, 8.48], [1.05, 12.95, 0.04], [0.62, 5.73, 10.26], [11.95, 5.68, 14.52], [11.43, 8.12, 2.25], [6.06, 0.7, 2.03], [9.73, 0.34, 2.71], [4.34, 14.65, 7.9], [11.19, 9.53, 5.42], [6.24, 7.62, 6.84], [9.37, 1.87, 9.06]], "Se": [[9.89, 3.51, 7.43], [8.79, 14.67, 8.24], [11.8, 1.5, 2.44], [14.84, 14.94, 0.47], [12.15, 10.11, 3.32], [11.21, 1.2, 10.41], [8.16, 8.52, 7.97], [7.57, 2.99, 10.11], [8.2, 1.65, 1.5], [5.97, 1.14, 6.93], [7.75, 7.32, 13.6], [0.56, 9.83, 2.65], [3.23, 14.08, 5.9], [9.43, 0.07, 5.05], [6.92, 5.63, 2.21], [10.07, 4.93, 0.77], [13.64, 13.51, 10.61], [2.68, 13.04, 13.28], [2.07, 2.86, 14.34], [4.98, 0.51, 14.91], [4.58, 8.76, 1.69], [3.16, 10.26, 4.79], [2.11, 3.74, 6.15], [1.55, 8.44, 14.6], [12.71, 9.67, 11.21], [2.55, 12.8, 1.9], [12.12, 12.19, 14.12], [0.33, 1.06, 3.79], [9.73, 11.37, 5.94], [11.52, 6.43, 3.89], [6.04, 11.36, 6.72], [13.25, 3.73, 14.92], [9.89, 13.0, 2.15], [12.99, 7.6, 0.55], [9.97, 12.35, 11.04], [10.0, 7.44, 5.38], [9.24, 8.78, 1.7], [14.05, 4.76, 8.73], [5.89, 11.76, 0.52], [0.82, 4.6, 2.63], [14.63, 10.69, 6.48], [2.4, 4.15, 9.91], [12.58, 13.1, 8.46], [4.07, 5.74, 4.29], [0.66, 7.15, 5.44], [12.92, 13.2, 4.55], [6.63, 8.73, 4.77], [2.43, 11.64, 8.32], [0.16, 6.01, 12.58], [4.19, 8.14, 7.9], [6.11, 13.78, 3.43], [4.74, 2.13, 3.41]], "Te": [[13.51, 0.1, 13.3], [3.78, 9.11, 13.27], [11.29, 6.18, 12.05], [0.54, 0.75, 8.26], [13.02, 3.97, 5.49], [0.98, 8.16, 9.35], [4.18, 11.18, 10.44], [10.01, 8.4, 12.97], [2.82, 0.44, 9.84], [0.29, 9.63, 11.57], [14.9, 1.86, 11.69], [5.96, 12.67, 8.9], [6.55, 10.28, 11.85], [12.67, 1.52, 6.66], [5.3, 5.1, 13.44], [8.52, 6.84, 9.83], [4.09, 6.87, 11.73], [14.33, 10.95, 14.6], [7.46, 12.22, 13.58], [12.97, 8.95, 7.2], [6.18, 5.04, 6.77], [3.5, 4.63, 0.46]]}}, "density": {"method": "The volume that VASP's r²SCAN+rVV10 gave after the learned potential's quench.", "known_error": "It was about 4% under the measured density in 32 chalcogenide glasses and films.", "g_per_cm3": 4.34}, "thermal_conductivity": {"method": "Calculated by the harmonic theory of Allen and Feldman, in r²SCAN+rVV10 without spin, by our plane-wave PAW DFT code. That relaxed the cell's atoms again at its volume, to 0.003 eV/Å, and found its force constants by perturbation theory, at 300 eV and Γ. They were interpolated to 4×4×4 wavevectors, with the long-ranged forces of the Born charges. A mode's diffusivity sums its couplings to the others by the heat flux, and we gave that sum's delta function a Gaussian's standard deviation of 0.36 meV, which is four spacings of the lower half of the modes. The modes have Bose–Einstein statistics, and the structure is frozen at every temperature. Anharmonicity, the long free paths of sound waves, any electrons' heat and a film's interfaces are left out.", "known_error": "It usually reads low, and it failed its check on changes. For about 35 chalcogenide glasses and films at room temperature, it gave a median of about 0.75 of the measured value, and 0.6 to 1.15 for eight in ten. Most bulk selenides read about 0.7, as did Ge₂Sb₂Te₅, the best-measured film, while one laboratory's films and two Te-rich glasses mostly read high. It followed the changes among bulk Ge–Ga–Se glasses, but among like tellurides it did worse than assuming none. Other temperatures are unchecked, and many such glasses soften or crystallise below 600 K.", "at_300_k_w_per_m_k": 0.117, "along_x_y_and_z_at_300_k_w_per_m_k": [0.123, 0.114, 0.115], "by_temperature_w_per_m_k": {"100 K": 0.106, "150 K": 0.112, "200 K": 0.115, "250 K": 0.116, "300 K": 0.117, "400 K": 0.118, "500 K": 0.119, "600 K": 0.119}}, "dielectric_response": {"method": "Perturbation theory in r²SCAN+rVV10 by our DFT code, on one shifted k-point, with the ions' part from the harmonic modes at Γ. One soft mode can dominate that part in a cell.", "known_error": "These weren't checked against measurements, and defect levels in a quenched cell's gap can inflate them. In 99 chalcogenide cells the electronic constant was a median 6% above that of a method in VASP, and the static one 9%.", "electronic_dielectric_constant": 7.01, "static_dielectric_constant": 9.67, "mean_born_charges_e": {"Ge": 2.34, "Se": -1.2, "Te": 0.08}}, "run_times": ["r²SCAN+rVV10 relaxation, perturbation theory with a field and Allen–Feldman sums in our DFT code (100 atoms): 2,881 s on 16 vCPUs (AMD EPYC)."]}